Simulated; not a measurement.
{"formula": "LaRu2As2", "space_group": "I4/mmm", "property": "dilute substitutional solute", "of": {"solute": "Si"}, "method": {"name": "r²SCAN supercell, relaxed in a fixed cell and corrected for its strain", "program": "dft", "known_error": "In pure non-magnetic metals, plain r²SCAN missed 22 measured heats of solution by 0.13 eV on average and up to 0.5, 32 changes of volume by 0.6 Å³ and up to 3.8, with transition metals' the worst, and 18 bindings with a vacancy by 0.07 eV and up to 0.2, and all three heats at saturation were 0.3 to 0.7 eV too high; no compound was checked."}, "notes": ["One atom of Si took the place of one of As or La or Ru in a supercell of 50 atoms that repeats every 9.3 Å, and the atoms were relaxed in the fixed cell. Each of three unlike sites was calculated."], "caution": "Some of these results are doubtful; see the notes after them.", "structure": {"cell": {"a": 4.175, "c": 10.941}, "sites": [["La", "2a", 0, 0, 0], ["Ru", "4d", 0, 0.5, 0.25], ["As", "4e", 0, 0, 0.362]], "relaxed_in": "r²SCAN", "starting_structure": "a calculated one from the Materials Project"}, "values": {"replaces": "As", "heat_of_solution_from_its_element_eV": -1.09, "chemical_potential_of_the_replaced_atom_for_that_heat_from_its_element_eV": -0.68, "heat_of_solution_at_saturation_eV": 0.23, "change_of_volume_Å3_per_solute_atom": -2.8}, "ground_state": {"method": "r²SCAN", "program": "dft", "energy_above_hull_meV_per_atom": 8, "magnetic_order": "none"}, "notes_on_the_results": {"notes": ["Its heat of solution on As is −1.09 eV, counted from Si (space group Fd-3m), so dissolving it gives off heat. That is for the growth of the host that favours the solute most, with a chemical potential, counted from the element at 0 K, of −0.68 eV for As, in equilibrium with elemental Ru and solid RuAs₂ from the Materials Project. The heat would be 1.16 eV on La and 2.00 eV on Ru, in the growth that favours each. At saturation the heat on As is 0.23 eV, with chemical potentials, counted from the elements at 0 K, of −1.32 eV for Si and −0.68 eV for As, in equilibrium with elemental Ru, solid RuAs₂ from the Materials Project and solid RuSi from the Materials Project. The higher the heat at saturation, the less dissolves.", "With the Si on As, relaxing moves the nearest atoms: 4 Ru by 0.07 Å inwards. The Si ends 0.02 Å off the site, and as nearest neighbours has 4 Ru at 2.36 Å and 1 As at 2.77 Å. By the cell's stress and the host's bulk modulus, each atom of Si would shrink the crystal by 2.8 Å³, or 14% of a mean atom's volume. This state has no moments, and no run started with one on the solute.", "On La the Si would change the volume by −1.1 Å³, ends 1.02 Å off the site, and has 4 Ru at 2.59 Å and 3 As at 2.95 to 3.10 Å. On Ru it would change the volume by +3.7 Å³, ends 0.72 Å off the site, and has 4 As at 2.38 to 2.62 Å and 2 Ru at 2.45 Å.", "No site between the atoms was calculated. Each cell was relaxed again after the Si had been pushed 0.3 Å off its place, so that no symmetry could hold it. That lowered the cell's energy by 1.10 eV for the lone Si on La, and the results above are for that form. A lower form may still have been missed. Zero-point motion and the entropy of vibrations are left out."]}, "run_times": {"this_property": ["Choice of a supercell: 3 s on 16 vCPUs (AMD EPYC).", "r²SCAN single point, 13 runs: from 28 s (5 atoms, 1,680 k-points) to 9.7 min (50 atoms, 168 k-points) on 16 vCPUs (Intel Xeon), summing to 45 min.", "r²SCAN relaxation in a fixed cell, 10 runs (50 atoms, 18 k-points): from 28 s (5 steps) to 3.6 min (6 steps) on 16 vCPUs, summing to 17 min.", "Together these used 17 vCPU-hours.", "Its runs, timed or not, include those on the perfect crystal, but not any shared ones behind its elements' energies and its competing phases."]}}